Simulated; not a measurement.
{"material": "amorphous Si₇₅B₂₅ oxynitride with 14% N", "family": "silicate glasses and oxynitrides", "design": {"base": "Si", "second": "B", "second_percent": 25, "third": null, "third_percent": 0, "fourth": null, "fourth_percent": 0, "nitrogen": 14}, "nominal_atomic_percent": {"B": 9.08, "N": 8.91, "O": 54.75, "Si": 27.25}, "method": "The learned potential PET-MAD-S 1.6 cooled 6 melts of about 100 atoms (starting temperature 4300 to 4500 K) at 120 K/ps, with its pressure corrected to DFT's, to 45% of their starting temperature, and then to 300 K in a few ps. r²SCAN+rVV10 then relaxed each glass's atoms and volume at 0 K. Springs kept the hot anions from pairing. So fast a quench leaves more disorder than a real glass has, and the composition may really crystallise or unmix. VASP then calculated the cells in r²SCAN+rVV10 at one k-point, without spin. A cell counts as relaxed if no force is over 0.15 eV/Å. A learned potential proposes how the ions follow a strain or a field, and directions in which it slides are pinned. That can leave one cell's modulus a fifth too high. The moduli are Voigt's averages, an upper bound. Neighbours are counted within 1.32 times the cation's usual distance to its three nearest anions, and their means are over the cations. The mean bond length averages each kind of bond's median. The formation energy is from the elements' crystals and molecules, whose runs had their own cutoff and k-meshes, with no correction. The electrons' responses are plain r²SCAN's. The spectrum is of independent electrons on a finer mesh, with the empty bands raised by HSE06's shift. Tauc's line is fitted where α is 30,000 to 200,000 per cm, and no gap is given where it ends well below the cells' lowest transitions. The index is at 633 nm, from ε∞ in a finite field, with that spectrum's dispersion.", "check_against_measurements": {"summary": "Against measurements on dense films and bulk glasses of oxides and oxynitrides, this method's mean error, and its root-mean-square error in a change, were: density 1% low and 5% (45 cases); Young's modulus 18% low and 21% (29 cases); index 1% high and 3% (34 cases); dielectric constant κ 3% low and 37% (76 cases); Tauc gap 13% low and 23% (31 cases, and 1 with no value). Over amorphous materials of all sorts, they were 1% high and 2% for 50 bond lengths, and 1% high and 13% for 53 coordination numbers. No formation energy or thermal conductivity was compared.", "properties": {"density": {"bar": "met", "least_change_taken_as_resolved": "12%"}, "Young's modulus": {"bar": "missed, with an error in a change of 21% (23% among films), against a bar of 11% and 64% for predicting no change", "least_change_taken_as_resolved": "26%"}, "refractive index": {"bar": "missed, with an error in a change of 4.1% among films, against a bar of 3.5% and 19% for predicting no change", "least_change_taken_as_resolved": "7%"}, "dielectric constant κ": {"bar": "missed, with an error in a change of 37% (45% among films), against a bar of 15% and 90% for predicting no change", "least_change_taken_as_resolved": "45%"}, "Tauc gap": {"bar": "missed, with an error in a change of 23%, against a bar of 9% and 39% for predicting no change", "least_change_taken_as_resolved": "26%"}, "mean bond length": {"bar": "missed, with an error in a change of 2.7% among films, against a bar of 2% and 22% for predicting no change", "least_change_taken_as_resolved": "4%"}, "mean coordination number": {"bar": "missed, with an error in a change of 13% (15% among films), against a bar of 10% and 69% for predicting no change", "least_change_taken_as_resolved": "17%"}}}, "caution": "Some of these results are doubtful; see the notes after them.", "density_g_per_cm3": {"mean": 2.233, "standard_error": 0.02, "cells": 6}, "youngs_modulus_gpa": {"mean": 72.67, "standard_error": 2.976, "cells": 6}, "refractive_index": {"mean": 1.529, "standard_error": 0.007, "cells": 4}, "static_dielectric_constant": {"mean": 4.115, "standard_error": 0.047, "cells": 4}, "tauc_gap_ev": {"mean": 5.827, "standard_error": 0.167, "cells": 4}, "mean_coordination": {"mean": 3.702, "standard_error": 0.023, "cells": 6}, "mean_bond_length_angstrom": {"mean": 1.589, "standard_error": 0.002, "cells": 6}, "formation_energy_ev_per_atom": {"mean": -2.55, "standard_error": 0.006, "cells": 6}, "reuss_lower_bound_on_youngs_modulus_gpa": 64.423, "neighbours": {"B": {"N": {"number": 0.833, "median_distance_angstrom": 1.448}, "O": {"number": 2.019, "median_distance_angstrom": 1.366}}, "N": {"B": {"number": 0.833, "median_distance_angstrom": 1.448}, "Si": {"number": 1.87, "median_distance_angstrom": 1.72}}, "O": {"B": {"number": 0.332, "median_distance_angstrom": 1.366}, "Si": {"number": 1.683, "median_distance_angstrom": 1.621}}, "Si": {"N": {"number": 0.616, "median_distance_angstrom": 1.72}, "O": {"number": 3.366, "median_distance_angstrom": 1.621}}}, "spectrum": {"note": "Near and below the gap it includes the defect states that so fast a quench leaves.", "photon_energy_ev": [4.8, 5.3, 5.8, 6.3, 6.8, 7.3, 7.8, 8.3, 8.8], "epsilon_2": [0.001, 0.002, 0.019, 0.144, 0.186, 0.234, 0.481, 0.655, 0.876]}, "notes_on_the_results": {"known_limit": "Over the 6 cells of amorphous Si₇₅B₂₅ oxynitride with 14% N, 8 of the 54 B atoms have only two neighbours. The learned potential's fast quench often leaves such atoms, so boron's coordination here, and the properties that depend on it, needn't be a real glass's.", "remarks": ["HSE06's highest filled and lowest empty levels at Γ, which may be a defect's, lie 5.45, 5.84, 5.38, 4.27 eV apart in the cells. It puts the six levels on each side of the gap 0.98 eV further apart, on average, than r²SCAN does.", "Tauc's line is fitted to the cells' mean r²SCAN spectrum of independent electrons, raised by that much, where α is 30,000 to 200,000 cm⁻¹. α first reaches 10,000 cm⁻¹ at 6.15 eV and 100,000 cm⁻¹ at 7.60 eV.", "The cells' own indices are 1.525, 1.526, 1.549, 1.518, and those cells' mean density is 2.213 g/cm³."]}, "run_times": ["melt and quench on the learned potential PET-MAD-S 1.6 (with VASP's single points, to correct its pressure), 6 runs (99 to 102 atoms): 5,478 to 5,913 s each on 4 vCPUs (AMD EPYC).", "r²SCAN+rVV10 relaxation in VASP, 6 runs (99 to 102 atoms): 281 to 654 s each on 16 vCPUs (AMD EPYC).", "r²SCAN response to a field in VASP, 4 runs (99 to 102 atoms): 683 to 1,473 s each on 16 vCPUs (AMD EPYC, Intel Xeon).", "r²SCAN response to a field in VASP (again, by damped steps, as the Born charges had missed their sum rule), 2 runs (99 atoms): 1,956 to 2,335 s each on 16 vCPUs (AMD EPYC).", "r²SCAN+rVV10 force constants in VASP, 4 runs (99 to 102 atoms): 426 to 691 s each on 16 vCPUs (AMD EPYC).", "r²SCAN+rVV10 elastic constants in VASP, 6 runs (99 to 102 atoms): 661 to 1,017 s each on 16 vCPUs (AMD EPYC, Intel Xeon).", "HSE06 levels in VASP, 4 runs (99 to 102 atoms): 121 to 148 s each on 16 vCPUs (AMD EPYC, Intel Xeon).", "r²SCAN optical spectrum in VASP, 4 runs (99 to 102 atoms): 309 to 714 s each on 16 vCPUs (AMD EPYC, Intel Xeon)."]}